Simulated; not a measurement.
{"formula": "Co2FeGe", "space_group": "P4/mmm", "property": "magnetic ground state among collinear orders", "method": {"name": "r²SCAN", "program": "dft", "known_error": "On metals of V to Ni other than oxides and halides in our tests, it told rightly whether a magnet has a net moment or is an antiferromagnet in 82 of 96, made strong magnets' net moments 14% too large on average, and gave moments to 13 of 22 that have no magnetic order. Its competing phases and elements may have used one too. Put on one zero, their energies agreed within 0.13 meV per atom in nine of ten, but about one magnetic run in fifty ended in another state."}, "notes": ["The moments are spins alone, and a site's is that within a sphere whose radius is about 0.4 of its atom's shortest bond.", "The polarisation is averaged over about 0.1 eV.", "Moments that are too large can reverse the polarisation's sign, as they do in iron.", "r²SCAN puts the magnetic metals Cr, Fe and Co too low in energy beside many of their compounds, so one that has been made can seem unstable, most of all where that element is among its competing phases.", "In our tests r²SCAN made most magnetic metals' net moments too large, a few by over half. A weak moment can be several times too large, and even a large one may not be real."], "caution": "Some of these results are doubtful; see the notes after them.", "values": {"magnetic_order": "ferromagnetic", "kind_of_order_is_decided_in_this_method": true, "net_moment_μB_per_formula_unit": 5.89, "magnetisation_T": 1.47, "site_moments_μB": {"Co": 1.53, "Fe": 3.12}, "spin_polarisation_at_fermi_level_percent": 34, "list_of_orders": [{"order": "parallel spins", "energy_meV_per_magnetic_atom": 0}, {"order": "spins opposed in 1/4 of the Co–Fe pairs at 2.47 Å, half of the Co–Co pairs at 2.83 Å and none at 2.91 Å", "energy_meV_per_magnetic_atom": 141}, {"order": "spins opposed in 1/4 of the Co–Fe pairs at 2.47 Å, 1/4 of the Co–Co pairs at 2.83 Å and half at 2.91 Å", "energy_meV_per_magnetic_atom": 163}]}, "measured": ["Measured on Co2FeGe (Fm-3m): ordered moment 2.56 μB (for Fe, 5 K, powder neutron diffraction).", "Measured on Co2FeGe (full-Heusler, Fm-3m): saturation moment per atom 1.435 μB.", "Measured on Co2FeGe (full-Heusler, Fm-3m): saturation moment per atom 1.385 μB.", "Measured on FeCo2Ge (Fm-3m): saturation moment per atom 1.42 μB (polycrystal, saturation magnetisation at 5 K)."], "structure": {"cell": {"a": 4.003, "c": 2.91}, "sites": [["Co", "2e", 0, 0.5, 0.5], ["Fe", "1a", 0, 0, 0], ["Ge", "1c", 0.5, 0.5, 0]], "relaxed_in": "r²SCAN", "starting_structure": "a calculated one from the Open Quantum Materials Database"}, "ground_state": {"method": "r²SCAN", "program": "dft", "energy_above_hull_meV_per_atom": 50}, "notes_on_the_results": {"notes": ["By their coarse meshes of k-points, the list's energies can be several meV off.", "The crystal lies 50 meV per atom above another structure of this formula, one from the Materials Project in space group Fm-3m.", "This is the lowest state found from 11 collinear starts. The list's distances and energies, per Co or Fe atom, are from rougher runs with fewer k-points, on the structure relaxed from parallel spins. With the two compared states relaxed and with the full k-points, the best other state lies 127 meV per Co or Fe atom higher. The list leaves out further states, from +250 up."]}}